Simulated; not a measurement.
{"formula": "Ge3N4", "space_group": "P6_3/m", "property": "relaxed structure and ground state", "method": {"name": "revPBE", "program": "dft", "in_general": "The crystal is relaxed with density functional theory in a plane-wave PAW code, using revPBE, a GGA functional, with spin. DFT starts from a learned potential's guess (PET-MAD or PET-OMat) where that lies near the starting structure, and from the starting structure too where the guess goes far. A few collinear magnetic orders are tried wherever a moment survives, and the relaxation keeps the starting symmetry unless such an order lowers it. All this is at 0 K, for perfectly ordered crystals, without zero-point energy, spin–orbit coupling, a Hubbard U or long-range dispersion forces."}, "values": {"volume_Å3_per_atom": 12.92, "density_g_per_cm3": 5.03, "formation_energy_eV_per_atom": 0.134, "band_gap_eV": 1.7, "least_direct_gap_eV": 1.7, "magnetic_order": "none"}, "structure": {"cell": {"a": 8.169, "c": 3.129}, "sites": [["Ge", "6h", 0.1716, 0.4061, 0.25], ["N", "2c", "1/3", "2/3", 0.25], ["N", "6h", 0.3304, 0.3022, 0.25]], "relaxed_in": "revPBE", "starting_structure": "a calculated one from the Materials Project", "before_relaxation": {"space_group": "P6_3/m", "cell": {"a": 8.051, "c": 3.084}, "sites": [["Ge", "6h", 0.1709, 0.4063, 0.25], ["N", "2c", "1/3", "2/3", 0.25], ["N", "6h", 0.3304, 0.3031, 0.25]]}}, "notes_on_the_results": {"notes": ["Relaxed Ge₃N₄: space group P6_3/m, 14 atoms in the primitive cell, 12.92 Å³ per atom, 5.03 g/cm³", "Neighbours: Ge has 4 N (3 at 1.86 and 1 at 1.87 Å) [GeN₄ tetrahedron, angles 105 to 114°]. N1 has 3 Ge at 1.86 Å. N2 has 3 Ge (2 at 1.86 and 1 at 1.87 Å). The shortest Ge–Ge distance is 3.13 Å.", "Formation energy: 0.134 eV per atom, from Ge (space group Fd-3m) and N₂ molecules.", "Magnetism: no moments survive from a start with parallel spins.", "Band gap (revPBE): 1.70 eV, direct, at Γ."]}, "run_times": {"this_calculation": ["revPBE single point, 2 runs (14 atoms): 7 s (72 k-points, spin-polarised) and 7 s (300 k-points) on 4 vCPUs (AMD EPYC).", "revPBE relaxation (14 atoms, 72 k-points, 7 steps): 17 s on 4 vCPUs (AMD EPYC).", "revPBE single point with band energies, 2 runs (14 atoms, 72 k-points): 4 s (bands at 3 k-points) and 9 s (bands at 67 k-points) on 4 vCPUs (AMD EPYC).", "Together these used 2.9 vCPU-minutes."]}}